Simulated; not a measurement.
{"formula": "Sc6PdC4", "space_group": "Cmcm", "property": "Bader charges", "method": {"name": "r²SCAN, with Bader's analysis of the density", "program": "our DFT code", "known_error": "In our tests on over 100 crystals, our DFT code's and VASP's mean charges of an element differed by 0.01 e in the median, and by about 0.3 e at most, in perchlorates, where our DFT code's match a calculation with all the electrons."}, "notes": ["Sites are numbered by element in the order of the structure's list, and are given only where an element's atoms differ by 0.05 e or more.", "A Bader charge is not an oxidation state: in a salt it's usually smaller, and in an alloy it also counts how the atoms share the space.", "Our own script averages the atoms' charges, and gives any maximum of the density on a bond between two like atoms of a non-metal or metalloid to those atoms.", "Electrons between the atoms, as in an electride, count as an atom's unless the density has a maximum there."], "values": {"mean_charges_e": {"Sc": 1.69, "Pd": -1.59, "C": -2.14}, "charges_of_unlike_sites_e": {"Sc1": 1.76, "Sc2": 1.63, "Sc3": 1.75, "Sc4": 1.63}, "mean_basin_volumes_Å3": {"Sc": 10.4, "Pd": 28.7, "C": 18.5}}, "structure": {"cell": {"a": 3.392, "b": 11.183, "c": 17.434}, "sites": [["Sc", "4a", 0, 0, 0], ["Sc", "4c", 0, 0.175, 0.25], ["Sc", "8f", 0, 0.2711, 0.5765], ["Sc", "8f", 0, 0.4681, 0.1461], ["Pd", "4c", 0, 0.8647, 0.25], ["C", "8f", 0, 0.0952, 0.1341], ["C", "8f", 0, 0.3635, 0.0409]], "relaxed_in": "r²SCAN", "starting_structure": "a calculated one from the Alexandria database"}, "ground_state": {"method": "r²SCAN", "program": "our DFT code", "energy_above_hull_meV_per_atom": 61, "magnetic_order": "none"}, "run_times": {"this_property": ["Our DFT code, r²SCAN single point with Bader charges (22 atoms, 300 k-points): 27 s on 16 vCPUs (Intel Xeon)."]}}